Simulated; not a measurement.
{"formula": "Sr7CaPd2O12", "space_group": "R32", "property": "second-order optical susceptibility", "method": {"name": "r²SCAN perturbation theory to third order, for the electrons at low frequency with the ions held", "program": "The DFT code, with our own scripts for the figures over directions", "known_error": "In our tests on 17 crystals with gaps over 1.5 eV in r²SCAN, a main entry was typically 15% from the one measured with infrared light and at worst 3 times it, in NaNO₂, and small entries were far rougher."}, "notes": ["The response has local fields but no excitons, and keeps r²SCAN's own gap, which is about 2.1 eV on its k-mesh, though a mesh can miss the band edges.", "d is half of χ⁽²⁾, in Voigt's notation with x along a and z along c. Symmetry, and Kleinman's at low frequency, gives the entries that aren't listed, and all change sign in the inverted crystal.", "A powder's d is Kurtz and Perry's root mean square over orientations, which ignores phase matching. The largest d is a size, without its sign.", "Miller's ratio is the powder's d over the cube of the mean linear susceptibility.", "The remaining notes are on the crystal's structure and ground state.", "In our tests on compounds of Rh, Ir, Pd, Pt or Au with oxygen or a halogen, the gap in r²SCAN was typically 30 to 50% narrower than HSE06's, which may itself be too wide."], "values": {"powder_d_pm_per_V": 0.39, "largest_d_with_pump_and_harmonic_polarised_alike_pm_per_V": 0.57, "light_polarised_for_that_d": "along a", "d_pm_per_V": {"d11": 0.57}, "refractive_indices_for_light_polarised": {"across c": 2.105, "along c": 2.167}, "miller_ratio_pm_per_V": 0.009}, "structure": {"cell": {"a": 9.721, "c": 11.686}, "sites": [["Sr", "3a", 0, 0, 0], ["Sr", "9d", 0.3686, 0, 0], ["Sr", "9e", 0.6336, 0, 0.5], ["Ca", "3b", 0, 0, 0.5], ["Pd", "6c", 0, 0, 0.2536], ["O", "18f", 0.0255, 0.1833, 0.1518], ["O", "18f", 0.0254, 0.8445, 0.643]], "relaxed_in": "r²SCAN", "starting_structure": "a guess, made by putting other elements into another crystal's structure, and relaxing or resizing it with learned potentials"}, "ground_state": {"method": "r²SCAN", "program": "dft", "energy_above_hull_meV_per_atom": 0, "magnetic_order": "none"}, "run_times": {"this_property": ["r²SCAN DFPT Raman tensors and χ⁽²⁾ with their ground state (22 atoms, 4×4×4 k-mesh, further k-points of its own for the field's response): 3.0 min on 16 vCPUs (Intel Xeon)."]}}